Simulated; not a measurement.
{"formula": "Ca2AgBiS4", "space_group": "Fmm2", "property": "point defect", "of": {"defect": "Tb on Ca's site"}, "method": {"name": "HSE06 supercell at one k-point, with the atoms held where r²SCAN left them after a search in PBEsol, and corrected for its size, with the 4f electrons of Tb held in the core, as many as Tb³⁺ has", "program": "VASP 6.6.1, with our DFT code for the band gap and the permittivities, and pydefect 0.10.1 for the correction", "known_error": "This sort of defect wasn't checked systematically, but donors' levels deeper than 0.1 eV were 0.3 eV from measured ones on average, and anion vacancies' 0.5 eV; any level at which the 4f shell of Tb gains or loses an electron is missing, and so is any charge that needs one."}, "notes": ["Charges from +1 to −1 were calculated, in a supercell of 48 atoms whose images lie 10.6 Å apart. There, at one mean-value k-point, away from Γ, VASP relaxed twelve defect structures with PBEsol, and then, with r²SCAN, the best at each charge that the defect held. A relaxation stops, often at its first step in the second functional, once it is predicted to gain under 4 meV more in the first or 8 meV in the second, and that gain is counted. One that runs out of steps may have up to 50 meV left. The size correction (after Kumagai and Oba) uses a static permittivity of 26 to 71 by axis.", "The 4f electrons of Tb are held in the core, so any band edge, level or trapping that they would bring is left out.", "Only the nearest neighbours are listed, so longer bonds may be left out.", "A shallow level's depth isn't the hybrid's own, since the model takes its mass and permittivity from the study in r²SCAN.", "The remaining notes are on the crystal's structure and ground state.", "The ground state's two gaps alone don't show whether spin–orbit coupling has inverted the bands.", "r²SCAN puts Cu's and Ag's filled d levels too high, so such a compound's gap is typically 0.6 to 1.1 eV too narrow, and can close.", "With spin–orbit coupling a gap in r²SCAN is usually too narrow, unless the bands are inverted, so it needn't be nearer the real one than the gap without."], "structure": {"cell": {"a": 8.003, "b": 11.466, "c": 8.03}, "sites": [["Ag", "4a", 0, 0, 0], ["Ca", "8b", 0.25, 0.25, 0.2178], ["Bi", "4a", 0, 0, 0.4846], ["S", "8c", 0, 0.2459, 0.4687], ["S", "8d", 0.2394, 0, 0.7117]], "relaxed_in": "r²SCAN", "starting_structure": "a calculated one from the Alexandria database"}, "values": {"host_band_gap_eV": 1.31, "stable_charges": [1, 0], "transition_levels": [{"charges": "+1/0", "above_valence_band_eV": 1.31, "below_conduction_band_eV": 0.0, "kind": "shallow donor"}]}, "ground_state": {"method": "r²SCAN", "program": "our DFT code", "energy_above_hull_meV_per_atom": 13, "magnetic_order": "none"}, "notes_on_the_results": {"notes": ["VASP then ran HSE06 on two of the defect's structures and on the perfect cell, with the atoms held. Those are the states that were stable in r²SCAN or might become so, and the hybrid hasn't tested any other charge. The valence-band top is the perfect cell's highest level, moved by r²SCAN's step from its k-point to the true top, and the gap of 1.3 eV is HSE06's by our DFT code. These values leave out spin–orbit coupling, which narrows the ground state's gap by 0.68 eV.", "As the Fermi level rises through the gap, the defect's charge goes from +1 to 0. (+1/0) is shallow: no deeper state of its electron was found, and a hydrogen-like model with a calculated band mass of 0.25 free-electron masses binds it by under 0.01 eV. No negative state was found to be stable in the gap.", "Counting from the valence-band top, the study from r²SCAN's energies, in the same gap, has (+1/0) shallow, under 0.01 eV from the conduction-band bottom by a hydrogen-like model.", "At a charge of +1, it has 6 S at 2.74 to 2.82 Å, where Ca had 6 S at 2.83 to 2.87 Å."]}, "run_times": {"this_property": ["Our DFT code, r²SCAN single point (8 atoms, 4×4×4 k-mesh): 14 s on 4 vCPUs (AMD EPYC).", "Our DFT code, HSE06 single point with band energies (8 atoms, 75 k-points, bands at 7 k-points): 79 s on 16 vCPUs (AMD EPYC).", "Our DFT code, HSE06 single point (8 atoms, 75 k-points): 37 s on 16 vCPUs (AMD EPYC).", "Our DFT code, r²SCAN single point with band energies (8 atoms, 5×5×5 k-mesh, bands at 4 k-points): 10 s on 4 vCPUs (AMD EPYC).", "Our DFT code, r²SCAN DFPT Γ-point phonons, permittivity and Born charges with their ground state (8 atoms, 128 k-points, 9×9×9 k-mesh for the density and further k-points of its own for the field's response): 2.1 min on 16 vCPUs (AMD EPYC).", "Our DFT code, r²SCAN DFPT Γ-point phonons with their ground state (8 atoms, 432 k-points): 50 s on 16 vCPUs (AMD EPYC).", "pydefect, finite-size charge corrections, 12 runs: 2 to 3 s each on 4 vCPUs, summing to 28 s.", "Its runs, timed or not, include those on the perfect crystal, and the semilocal search for the defect's structures."]}}